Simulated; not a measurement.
{"formula": "ScCu2P2", "space_group": "P-3m1", "property": "electric field gradients and quadrupole couplings", "method": {"name": "r²SCAN", "program": "dft", "known_error": "In our tests on 74 crystals, 83 quadrupole couplings of various elements lay typically 10% from the measured ones, and within 25% four times in five, though small ones can be far off."}, "notes": ["The gradients are for atoms at rest. Vzz is the tensor's principal value of largest size. A coupling is the size of eQVzz/h, for the isotope's tabulated quadrupole moment Q (Stone, IAEA, INDC(NDS)-0833, 2021)."], "caution": "Some of these results are doubtful; see the notes after them.", "structure": {"cell": {"a": 3.805, "c": 6.143}, "sites": [["Sc", "1a", 0, 0, 0], ["Cu", "2d", "1/3", "2/3", 0.3627], ["P", "2d", "1/3", "2/3", 0.7484]], "relaxed_in": "r²SCAN", "starting_structure": "a calculated one, made by putting other elements into a structure from the Materials Project or the Crystallography Open Database and relaxing it with the learned potential PET-OMat"}, "values": {"sites": {"Sc": {"Vzz_1e21_V_per_m2": 0.17, "asymmetry": 0.0, "isotope": "45Sc", "quadrupole_coupling_size_MHz": 0.88, "highest_NQR_line_MHz": 0.189}, "Cu": {"Vzz_1e21_V_per_m2": 1.06, "asymmetry": 0.0, "Vzz_axis": "along c (towards a neighbouring P)", "isotope": "63Cu", "quadrupole_coupling_size_MHz": 5.63, "highest_NQR_line_MHz": 2.82}, "P": {"Vzz_1e21_V_per_m2": 0.92, "asymmetry": 0.0}}}, "ground_state": {"method": "r²SCAN", "program": "dft", "energy_above_hull_meV_per_atom": 0, "magnetic_order": "none"}, "notes_on_the_results": {"notes": ["By Löwdin's projections, Cu's d orbitals hold 9.68 electrons, and dxy + dx²−y² − (dxz + dyz)/2 − dz² is +0.01, with z along the axis of Vzz. These counts move charge from anions to cations, so they compare only between sites with like neighbours, and to about 0.03 electron. A positive imbalance makes Vzz more positive, but uneven p orbitals, which aren't counted, often outweigh it.", "At Sc and P, a coarser mesh of k-points may change the gradient by up to a quarter, or by 0.04 × 10²¹ V/m² where it is small."]}, "run_times": {"this_property": ["r²SCAN single point with electric field gradients (5 atoms, 6,561 k-points): 6 s on 16 vCPUs (AMD EPYC).", "r²SCAN single point with electric field gradients (5 atoms, 3,087 k-points): 18 s on 4 vCPUs (AMD EPYC).", "r²SCAN single point (5 atoms, 1,352 k-points): 14 s on 4 vCPUs (AMD EPYC).", "Together these used 3.7 vCPU-minutes."]}}